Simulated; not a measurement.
{"material": "amorphous SiO₂/largely crystalline HfO₂ with an oxide layer of 75% Lu and 25% Sr", "family": "dipole layers between amorphous silica and largely crystalline hafnia", "design": {"dopant": "Lu", "codopant": "Sr", "share": 25}, "added_cations_1e14_per_cm2": {"Lu": 5.44, "Sr": 1.81}, "method": "Learned potentials made this structure. NEP89 quenched the two films, and PET-MAD relaxed them, and then, with every mass set to 25 u, melted the middle of the stack at 5000 K, held it at 3200 K for 4.5 ps, cooled it to 1400 K in 9 ps and then to 100 K, and relaxed it. r²SCAN at 500 eV (PAW, Γ point, dipole correction) then relaxed it for up to 12 steps, towards 0.12 eV/Å. Atoms tagged 0 stayed where the potentials put them, and those tagged 2 moved as one body. The undoped stacks' and crystalline oxides' values were calculated beforehand in the DFT code, with the same PAW files. A threshold shift is the vacuum step of a blank, which is the same stack with a layer of HfO₂, less this stack's.", "check_against_measurements": "This method missed its check: for six elements, differences between mean shifts were 0.32 V off, where 0.25 was allowed and predicting no change gives 0.44. That supports a large change's direction, and not its size. The other quantities are unchecked. No measured shift was compared for Lu. Measured with Sr alone, in other stacks: the most negative of five caps of unknown dose (Kirsch et al., Applied Physics Letters, 2008), whose shifts were 0.25 to 0.6 V in size (Sivasubramani et al., VLSI Symposium 2007).", "limits": "There is no silicon channel, gate metal or fixed charge, and the layer was put at the interface by hand. The potentials have no explicit long-range electrostatics. PET-MAD's energies favour large dipoles more than r²SCAN's do, so it probably exaggerates differences between layers. The slab's free faces can set its gap. The melt's height is fixed by an assumed volume for each oxide, which the added thickness mostly repeats.", "note": "This is one small glass. Its step scatters from glass to glass by 0.6 to 1.2 V, depending on the layer, so only the mean of many is a prediction. A state's shares are as the DFT code divides it among the atoms, and another division would give other shares.", "zero_of_the_shifts": "The blank only adds HfO₂ to HfO₂, which should shift nothing, yet its vacuum step lies 0.26 ± 0.05 V from that of the stack with no layer, for an unknown cause. So the zero of these shifts is unsure by about that much, and those from the blank were mostly more negative than the measured ones.", "threshold_shift_of_all_cells_V": {"mean": -0.418, "standard_error": 0.079, "cells": 126, "mean_from_the_stack_with_no_layer": -0.154}, "r2SCAN": {"vacuum_step_hafnia_less_silica_eV": -1.244, "slab_gap_eV": 3.899, "highest_filled_state_shares": {"Si": 0.03, "O": 0.92, "Hf": 0.0, "Lu": 0.04, "Sr": 0.0}, "lowest_empty_state_shares": {"Si": 0.0, "O": 0.4, "Hf": 0.59, "Lu": 0.0, "Sr": 0.0}, "threshold_shift_V": -0.45, "largest_force_left_eV_per_angstrom": 0.211, "dopants": {"Lu": {"effective_coordination_number": 5.34, "oxygen_bond_angstrom": 2.213, "share_of_its_oxygens_on_Si": 0.44, "share_of_its_oxygens_on_Hf": 0.63}, "Sr": {"effective_coordination_number": 4.11, "oxygen_bond_angstrom": 2.509, "share_of_its_oxygens_on_Si": 0.78, "share_of_its_oxygens_on_Hf": 0.44}}, "Si_O_Si_bridges": 39, "oxygens_on_one_Si": 18, "O_O_bonds": 0}, "structure_from_the_learned_potentials": {"cell_angstrom": [10.5, 10.5, 29.0], "elements": "Si O O O O O Si O O O O O Si Si O Si O O O Si O O O Si O Si Si Si O O Si Si O Si Si Si O O O Si Si O Si O O Si O O O O O Si O Si O O O O Si O Si O Si O O O O O O O O O O O O O O O Hf Hf O O O O O Hf Hf Hf Hf O O O O O O O Hf O Hf Hf O Hf O Hf Hf O O O O O Hf O O O O O O Hf O O O Hf O O Hf Hf O Hf O O Hf O Hf Hf O Hf O O O O O O Hf Hf O Lu O O Lu O O Lu Sr O Lu Lu Lu O O Sr O O O", "tags": "1101111100111111100001001000011101100010000010000010101010100010111001111112221212212121112122112122222122211121121221121211111222122122111222111111111111111111111", "positions_angstrom": [[8.907, 5.44, 10.603], [10.344, 4.592, 10.713], [5.498, 1.942, 7.73], [5.051, 8.643, 11.784], [3.514, 4.461, 15.935], [3.56, 7.874, 9.807], [2.462, 6.805, 9.334], [3.807, 6.907, 14.082], [8.62, 5.064, 6.63], [3.021, 6.167, 7.936], [5.408, 2.969, 17.404], [4.964, 3.944, 11.187], [5.06, 7.868, 10.382], [4.032, 1.614, 13.99], [5.002, 2.654, 14.771], [2.519, 5.235, 18.983], [5.622, 6.346, 10.512], [2.45, 4.68, 5.727], [6.457, 4.384, 7.959], [3.416, 8.642, 6.191], [3.221, 0.674, 7.37], [8.459, 5.841, 9.077], [1.993, 8.897, 6.987], [6.089, 3.212, 6.908], [8.884, 7.355, 17.929], [8.752, 9.887, 7.252], [2.376, 6.126, 6.421], [6.188, 8.374, 7.742], [5.011, 3.895, 5.904], [3.931, 1.785, 9.87], [1.353, 4.662, 11.335], [3.821, 2.782, 11.17], [9.232, 0.253, 5.952], [6.107, 5.086, 11.432], [9.115, 1.863, 14.428], [0.744, 7.982, 7.513], [3.233, 3.182, 7.722], [9.786, 8.64, 7.424], [1.054, 7.561, 9.048], [7.53, 5.58, 7.746], [8.826, 3.444, 6.531], [0.48, 1.343, 7.57], [0.002, 1.269, 6.01], [3.533, 9.895, 5.16], [2.233, 5.749, 10.508], [3.462, 3.5, 6.123], [7.404, 2.807, 6.06], [4.726, 8.61, 7.124], [8.807, 0.345, 8.571], [3.287, 2.171, 5.216], [3.094, 3.747, 18.616], [3.953, 1.818, 8.271], [9.059, 6.676, 11.598], [2.821, 0.724, 5.764], [2.297, 3.322, 11.258], [9.991, 2.781, 5.603], [0.761, 0.668, 12.434], [9.069, 2.975, 8.073], [4.978, 3.734, 16.002], [6.768, 6.92, 7.324], [9.789, 1.638, 8.63], [0.836, 6.633, 6.583], [9.88, 0.913, 11.693], [7.237, 9.408, 7.078], [4.284, 1.795, 12.373], [10.091, 1.723, 10.232], [7.594, 4.518, 11.075], [3.229, 7.18, 5.51], [1.272, 0.677, 5.249], [4.502, 0.109, 14.301], [1.154, 6.081, 15.694], [6.063, 8.63, 9.341], [0.902, 5.164, 19.236], [5.851, 5.218, 19.542], [6.192, 1.805, 19.552], [10.022, 5.352, 23.79], [1.965, 5.358, 23.829], [7.533, 3.61, 22.021], [2.413, 8.846, 18.092], [0.817, 0.102, 23.41], [0.991, 8.399, 13.463], [10.059, 3.601, 21.833], [1.966, 8.851, 23.83], [3.47, 8.463, 16.473], [4.766, 5.364, 23.771], [9.999, 0.323, 19.697], [3.397, 8.856, 22.295], [9.813, 3.6, 19.593], [2.274, 1.703, 18.48], [3.695, 0.193, 17.96], [4.768, 1.863, 23.773], [3.416, 5.524, 20.303], [10.059, 7.104, 21.833], [4.808, 7.108, 21.813], [0.723, 2.127, 19.657], [1.262, 10.36, 18.833], [8.65, 5.359, 22.317], [9.034, 10.043, 11.493], [8.649, 1.86, 22.317], [0.817, 7.104, 23.412], [7.535, 7.111, 22.022], [6.058, 0.112, 23.405], [4.766, 8.861, 23.769], [9.982, 6.978, 19.678], [0.818, 3.603, 23.412], [2.279, 0.104, 22.012], [4.806, 3.607, 21.817], [7.283, 8.76, 13.2], [8.907, 5.373, 20.182], [8.752, 0.026, 18.173], [6.059, 3.61, 23.404], [3.682, 1.734, 20.135], [1.464, 2.279, 16.853], [7.206, 5.361, 23.834], [8.81, 1.888, 20.24], [2.281, 3.607, 22.015], [10.022, 8.86, 23.789], [1.879, 6.748, 13.963], [9.817, 0.467, 14.822], [1.968, 1.853, 23.829], [6.244, 8.893, 20.05], [6.059, 7.111, 23.402], [0.975, 9.109, 16.262], [9.224, 7.217, 14.848], [10.362, 7.538, 16.406], [5.029, 3.44, 19.544], [3.592, 8.764, 19.882], [3.398, 1.856, 22.298], [7.209, 1.863, 23.839], [7.531, 0.113, 22.023], [5.725, 7.602, 13.429], [7.206, 8.863, 23.835], [3.397, 5.359, 22.297], [5.05, 0.122, 19.608], [2.278, 7.106, 22.01], [8.649, 8.862, 22.316], [9.064, 8.817, 20.123], [5.869, 8.032, 15.334], [8.864, 3.386, 17.944], [4.806, 0.11, 21.816], [10.026, 1.853, 23.786], [10.057, 0.1, 21.83], [4.976, 7.027, 19.654], [7.497, 8.834, 18.494], [8.798, 1.761, 12.746], [7.503, 1.853, 17.526], [7.781, 2.085, 15.343], [6.009, 4.969, 15.82], [1.228, 10.438, 14.371], [5.888, 7.549, 17.937], [3.282, 6.473, 18.163], [4.555, 6.565, 16.296], [8.125, 4.904, 14.724], [2.482, 1.847, 14.357], [5.006, 9.772, 16.156], [1.527, 3.572, 15.304], [9.291, 8.319, 12.834], [1.376, 5.127, 12.902], [6.253, 5.694, 12.943], [6.706, 0.199, 12.038], [10.022, 3.224, 14.611], [6.276, 10.326, 17.78], [0.888, 7.606, 18.447]]}, "structure_after_r2SCAN": {"cell_angstrom": [10.5, 10.5, 29.0], "elements": "Si O O O O O Si O O O O O Si Si O Si O O O Si O O O Si O Si Si Si O O Si Si O Si Si Si O O O Si Si O Si O O Si O O O O O Si O Si O O O O Si O Si O Si O O O O O O O O O O O O O O O Hf Hf O O O O O Hf Hf Hf Hf O O O O O O O Hf O Hf Hf O Hf O Hf Hf O O O O O Hf O O O O O O Hf O O O Hf O O Hf Hf O Hf O O Hf O Hf Hf O Hf O O O O O O Hf Hf O Lu O O Lu O O Lu Sr O Lu Lu Lu O O Sr O O O", "tags": "1101111100111111100001001000011101100010000010000010101010100010111001111112221212212121112122112122222122211121121221121211111222122122111222111111111111111111111", "positions_angstrom": [[8.94, 5.409, 10.559], [10.369, 4.548, 10.613], [5.498, 1.942, 7.73], [4.991, 8.581, 11.759], [3.346, 4.239, 15.734], [3.57, 7.852, 9.756], [2.448, 6.793, 9.332], [3.805, 6.693, 13.883], [8.62, 5.064, 6.63], [3.021, 6.167, 7.936], [5.145, 2.7, 17.264], [5.017, 3.861, 11.149], [5.043, 7.804, 10.366], [3.692, 1.528, 13.797], [4.792, 2.231, 14.766], [2.16, 4.896, 18.67], [5.64, 6.298, 10.507], [2.45, 4.68, 5.727], [6.457, 4.384, 7.959], [3.416, 8.642, 6.191], [3.221, 0.674, 7.37], [8.468, 5.858, 9.054], [1.993, 8.897, 6.987], [6.089, 3.212, 6.908], [8.587, 7.03, 17.657], [8.752, 9.887, 7.252], [2.376, 6.126, 6.421], [6.188, 8.374, 7.742], [5.011, 3.895, 5.904], [3.972, 1.71, 9.849], [1.358, 4.613, 11.283], [3.848, 2.727, 11.126], [9.232, 0.253, 5.952], [6.154, 5.007, 11.388], [8.909, 1.526, 14.283], [0.744, 7.982, 7.513], [3.233, 3.182, 7.722], [9.786, 8.64, 7.424], [1.05, 7.558, 9.044], [7.53, 5.58, 7.746], [8.826, 3.444, 6.531], [0.48, 1.343, 7.57], [0.002, 1.269, 6.01], [3.533, 9.895, 5.16], [2.232, 5.764, 10.53], [3.462, 3.5, 6.123], [7.404, 2.807, 6.06], [4.726, 8.61, 7.124], [8.807, 0.345, 8.571], [3.287, 2.171, 5.216], [2.686, 3.392, 18.28], [3.953, 1.818, 8.271], [9.099, 6.631, 11.558], [2.821, 0.724, 5.764], [2.341, 3.307, 11.131], [9.991, 2.781, 5.603], [0.73, 0.503, 12.372], [9.069, 2.975, 8.073], [4.773, 3.456, 15.85], [6.768, 6.92, 7.324], [9.789, 1.638, 8.63], [0.836, 6.633, 6.583], [9.878, 0.776, 11.599], [7.237, 9.408, 7.078], [4.284, 1.677, 12.286], [10.119, 1.694, 10.214], [7.633, 4.46, 10.99], [3.229, 7.18, 5.51], [1.272, 0.677, 5.249], [3.574, -0.029, 14.233], [0.942, 5.872, 15.555], [6.065, 8.611, 9.355], [0.531, 4.815, 18.891], [5.485, 4.854, 19.392], [5.819, 1.46, 19.381], [9.628, 4.992, 23.516], [1.571, 4.998, 23.556], [7.139, 3.25, 21.748], [2.109, 8.494, 17.853], [0.423, -0.257, 23.136], [0.976, 8.279, 13.472], [9.666, 3.242, 21.559], [1.572, 8.492, 23.556], [3.214, 8.129, 16.215], [4.373, 5.004, 23.498], [9.669, -0.022, 19.416], [3.004, 8.497, 22.021], [9.425, 3.275, 19.31], [1.951, 1.32, 18.161], [3.386, -0.181, 17.73], [4.374, 1.504, 23.499], [3.012, 5.139, 20.025], [9.665, 6.744, 21.56], [4.414, 6.749, 21.539], [0.313, 1.811, 19.17], [0.993, 10.007, 18.698], [8.256, 5.0, 22.044], [9.086, 9.901, 11.271], [8.256, 1.5, 22.043], [0.424, 6.745, 23.138], [7.141, 6.752, 21.748], [5.664, -0.248, 23.131], [4.373, 8.501, 23.495], [9.62, 6.633, 19.412], [0.425, 3.244, 23.138], [1.885, -0.256, 21.738], [4.413, 3.247, 21.543], [7.248, 8.713, 13.011], [8.539, 5.037, 19.92], [8.458, -0.331, 17.883], [5.666, 3.251, 23.131], [3.288, 1.393, 19.856], [1.436, 1.594, 16.304], [6.813, 5.002, 23.56], [8.454, 1.539, 19.941], [1.888, 3.247, 21.741], [9.628, 8.5, 23.515], [1.862, 6.628, 13.917], [9.592, 0.09, 14.558], [1.575, 1.493, 23.556], [5.906, 8.555, 19.793], [5.666, 6.752, 23.128], [0.748, 8.88, 16.186], [8.994, 7.039, 14.669], [10.114, 7.308, 16.221], [4.644, 3.084, 19.313], [3.261, 8.407, 19.67], [3.005, 1.497, 22.024], [6.816, 1.503, 23.566], [7.138, -0.247, 21.749], [5.754, 7.5, 13.326], [6.813, 8.503, 23.562], [3.004, 4.999, 22.023], [4.716, -0.235, 19.39], [1.885, 6.747, 21.736], [8.256, 8.503, 22.042], [8.685, 8.468, 19.855], [5.719, 7.981, 15.21], [8.51, 3.115, 17.641], [4.412, -0.25, 21.542], [9.633, 1.494, 23.512], [9.664, -0.26, 21.557], [4.626, 6.655, 19.423], [7.152, 8.488, 18.225], [8.7, 1.558, 12.585], [7.202, 1.498, 17.321], [7.551, 1.698, 15.166], [5.846, 4.644, 15.638], [1.178, 10.402, 14.367], [5.644, 7.116, 17.74], [2.992, 6.133, 17.896], [4.431, 6.31, 16.085], [8.02, 4.649, 14.673], [2.229, 2.143, 13.851], [4.59, 9.637, 15.914], [1.295, 3.421, 15.181], [9.302, 8.305, 12.797], [1.301, 5.015, 12.86], [6.315, 5.577, 12.904], [6.781, -0.008, 11.542], [9.801, 2.89, 14.571], [5.938, 10.009, 17.559], [0.59, 7.282, 18.279]]}, "run_times": ["melt and quench of 2 cells with the learned potential PET-MAD, 64 runs (163 atoms): 2,035 to 5,457 s each on 4 vCPUs (AMD EPYC, Intel Xeon).", "r²SCAN relaxation, 127 runs (163 atoms): 138 to 1,285 s each on 16 vCPUs (AMD EPYC, Intel Xeon).", "HSE06 single point, 4 runs (163 atoms): 678 to 1,212 s each on 16 vCPUs (Intel Xeon)."]}